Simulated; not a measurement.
{"formula": "LaBr3", "space_group": "P6_3/m", "property": "surface energy and band edges", "of": {"face": "(1 0 -1 0)", "termination": "Br, with Br at 1.46 Å and La at 1.71 Å beneath it as cut"}, "method": {"name": "r²SCAN+rVV10 on a slab, with HSE06 for the band edges that are marked so", "program": "our DFT code", "known_error": "In our tests on ten faces, ionisation energies were on average 0.4 eV off in HSE06 and 0.8 in r²SCAN, and up to 1.1 and 1.7 too low (MgO), and seven faces' affinities 0.3 and 0.4 eV off on average, and up to 0.9 and 1.2; the surface energy is untested."}, "notes": ["The cut breaks 5.6 La–Br (3.16 Å) bonds per nm², for the two new faces together.", "The slab is bare and stoichiometric. A learned potential (PET-OMat) chose its cut and starting positions, from which r²SCAN+rVV10 relaxed it, with its middle held. A reconstruction may have been missed.", "The remaining notes are on the crystal's structure and ground state.", "Only estimates put some other structures of this formula higher, so one may still be lower. They rest partly on a stored DFT result in VASP's r²SCAN+rVV10, shifted by a fit to the scale of our DFT code's r²SCAN+rVV10, and partly on a structure that a learned potential relaxed, and DFT didn't.", "The gap of a halide in r²SCAN+rVV10 is typically 25 to 35% too narrow, by our tests."], "structure": {"cell": {"a": 7.964, "c": 4.509}, "sites": [["La", "2c", "1/3", "2/3", 0.25], ["Br", "6h", 0.3841, 0.086, 0.25]], "relaxed_in": "r²SCAN+rVV10", "starting_structure": "a measured one from the Crystallography Open Database", "slab": {"atoms": 24, "thickness_A": 20.7, "surface_cell": {"a": 4.51, "b": 7.96, "gamma": 90.0}}}, "values": {"surface_energy_J_per_m2": 0.23, "ionisation_energy_eV": 7.45, "electron_affinity_eV": 3.84, "ionisation_energy_hse06_eV": 7.88, "electron_affinity_hse06_eV": 3.24, "gap_at_face_eV": 3.61, "tensile_surface_stress_averaged_over_directions_N_per_m": 0.4, "outer_atoms_move_out_from_slab_middle_A": {"Br": 0.02}}, "ground_state": {"method": "r²SCAN+rVV10", "program": "our DFT code", "energy_above_hull_meV_per_atom": 0, "magnetic_order": "none"}, "run_times": {"this_property": ["The learned potential PET-OMat, first guess at the structure, which DFT may not use (8 atoms): 7 s on 4 vCPUs (AMD EPYC).", "The learned potential PET-OMat, screening and relaxations of candidate slabs, 3 runs (at most 128 atoms): from 43 s (1 face) to 3.2 min (14 faces) on 16 vCPUs (AMD EPYC), summing to 4.8 min.", "Our DFT code, r²SCAN+rVV10 relaxation in a fixed cell, 6 runs (cell with vacuum): from 11 s (16 atoms, 12 k-points, 5 steps) to 68 s (48 atoms, 4 k-points, 4 steps) on 16 vCPUs (Intel Xeon), summing to 3.3 min.", "Our DFT code, r²SCAN+rVV10 single point, 7 runs: from 9 s (8 atoms, 50 k-points) to 49 s (32 atoms, 3 k-points, cell with vacuum) on 4 vCPUs (Intel Xeon), summing to 2.2 min.", "Our DFT code, r²SCAN+rVV10 single point, 5 runs (cell with vacuum): from 15 s (40 atoms, 10 k-points) to 20 s (48 atoms, 5 k-points) on 16 vCPUs (Intel Xeon), summing to 85 s.", "Our DFT code, r²SCAN+rVV10 single point with band energies, 3 runs (cell with vacuum): from 21 s (24 atoms, 15 k-points, bands at 22 k-points) to 50 s (48 atoms, 5 k-points, bands at 13 k-points) on 16 vCPUs (Intel Xeon), summing to 1.9 min.", "Our DFT code, r²SCAN+rVV10 single point with band energies, 2 runs (8 atoms, bands at 1 k-point): 7 s (45 k-points) and 8 s (36 k-points) on 4 vCPUs (Intel Xeon).", "Our DFT code, HSE06 single point with band energies (8 atoms, 36 k-points, bands at 2 k-points): 15 s on 16 vCPUs (Intel Xeon).", "Our DFT code, HSE06 single point, 3 runs (cell with vacuum): from 17 s (24 atoms, 3 k-points) to 31 s (32 atoms, 3 k-points) on 16 vCPUs, summing to 75 s.", "Together these used 3.6 vCPU-hours.", "These runs were for 3 cuts of its faces together."]}}